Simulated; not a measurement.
{"formula": "Sr2HoNbO6", "space_group": "P2_1/c", "property": "band gap", "method": {"name": "HSE06, without phonons or spin–orbit coupling", "program": "our DFT code"}, "notes": ["HSE06's band edges were sought on its k-mesh, at points where the ground state's bands lie at or near their edges, and where its own levels pointed to a narrower gap. So a place that symmetry doesn't fix is usually taken from those bands, and is only rough.", "Real 4f levels can lie within the gap, and absorb light below it.", "Coordinates of k are in the reciprocal axes of the conventional cell.", "The remaining notes are on the crystal's structure and ground state.", "Ho is calculated as trivalent, with its 4f electrons held in the core, so their moment and levels are left out. Its PAW file is pslibrary's, regenerated with an added f projector that was set by agreement with VASP."], "values": {"band_gap_eV": 4.88, "gap_type": "indirect", "valence_top_at": "near k = (0.17, 0, −0.31)", "conduction_bottom_at": "Γ", "least_direct_gap_eV": 4.93, "least_direct_gap_at": "Γ"}, "structure": {"cell": {"a": 5.797, "b": 5.87, "c": 10.049, "beta": 125.04}, "sites": [["Sr", "4e", 0.2579, 0.0362, 0.7497], ["Ho", "2a", 0, 0, 0], ["Nb", "2d", 0.5, 0, 0.5], ["O", "4e", 0.1848, 0.0229, 0.2646], ["O", "4e", 0.2668, 0.6984, 0.0406], ["O", "4e", 0.3479, 0.2253, 0.0439]], "relaxed_in": "r²SCAN", "starting_structure": "a calculated one from the Open Quantum Materials Database"}, "ground_state": {"method": "r²SCAN", "program": "our DFT code", "energy_above_hull_meV_per_atom": 0, "band_gap_eV": 3.83, "magnetic_order_without_4f_moments": "none"}, "notes_on_the_results": {"notes": ["At their nearest, the two edges' k-points lie 0.21 Å⁻¹ apart."], "on_the_method": {"known_error": "In our tests on 35 oxides of early transition metals to which it gave over 4 eV, HSE06's gap was always wider than the measured one, mostly an edge of absorption, by 1.0 eV on average."}}, "run_times": {"this_property": ["Our DFT code, HSE06 single point with band energies (20 atoms, 24 k-points, bands at 8 k-points): 2.1 min on 16 vCPUs (AMD EPYC)."]}}